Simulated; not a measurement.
{"formula": "Sc4ZrPd", "space_group": "P4/mmm", "property": "Bader charges", "method": {"name": "r²SCAN, with Bader's analysis of the density", "program": "our DFT code", "known_error": "In our tests on over 100 crystals, our DFT code's and VASP's mean charges of an element differed by 0.01 e in the median, and by about 0.3 e at most, in perchlorates, where our DFT code's match a calculation with all the electrons."}, "notes": ["Sites are numbered by element in the order of the structure's list, and are given only where an element's atoms differ by 0.05 e or more.", "A Bader charge is not an oxidation state: in a salt it's usually smaller, and in an alloy it also counts how the atoms share the space.", "Our own script averages the atoms' charges, and gives any maximum of the density on a bond between two like atoms of a non-metal or metalloid to those atoms.", "Electrons between the atoms, as in an electride, count as an atom's unless the density has a maximum there.", "The remaining notes are on the crystal's structure and ground state.", "r²SCAN can give a metal moments that are too large, or that the real one lacks, and can choose the wrong order."], "caution": "The crystal's structure or ground state is in some doubt; see the notes after the results.", "values": {"mean_charges_e": {"Sc": 0.9, "Zr": -1.23, "Pd": -2.14}, "charges_of_unlike_sites_e": {"Sc1": 1.07, "Sc2": 0.73}, "mean_basin_volumes_Å3": {"Sc": 16.8, "Zr": 34.5, "Pd": 29.6}, "electrons_outside_the_atoms_per_formula_unit": 0.22}, "structure": {"cell": {"a": 3.341, "c": 11.91}, "sites": [["Sc", "2g", 0, 0, 0.3669], ["Sc", "2h", 0.5, 0.5, 0.1793], ["Zr", "1a", 0, 0, 0], ["Pd", "1d", 0.5, 0.5, 0.5]], "relaxed_in": "r²SCAN", "starting_structure": "a calculated one from the Alexandria database"}, "ground_state": {"method": "r²SCAN", "program": "our DFT code", "energy_above_hull_meV_per_atom": 78, "magnetic_order": "antiferromagnetic", "kind_of_order_is_decided_in_this_method": false}, "notes_on_the_results": {"notes": ["The density has maxima away from the nuclei, whose 0.22 electrons per formula unit belong to no atom.", "The remaining notes are on the crystal's structure and ground state.", "The magnetic order is undecided, since the lowest states are too close to rank with confidence."]}, "run_times": {"this_property": ["Our DFT code, r²SCAN single point with Bader charges (6 atoms, 726 k-points, spin-polarised): 2.7 min on 4 vCPUs (AMD EPYC)."]}}